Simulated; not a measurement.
{"material": "amorphous Al₀.₈Ba₀.₂O₁.₄ on 4H-SiC", "family": "amorphous insulators on GaN and silicon carbide", "design": {"channel": "4H-SiC", "host": "Al", "guest": "Ba", "share": 0.2, "nitrogen": 0}, "what": "one periodic stack of amorphous Al₀.₈Ba₀.₂O₁.₄ and 4H-SiC(0001), with two interfaces", "formula": "Al36Ba9C120H24O75Si120", "method": "Quenched from the melt with the learned potential PET-MAD, and partly relaxed in r²SCAN with the channel's inner planes held. The barriers use this stack's line-up, HSE06 edges for the channel, and dielectric-dependent PBE0 edges for the vibrating glass. The channel is two mirrored halves, whose backs are capped with hydrogen and face each other across a gap.", "check_against_measurements": {"summary": "Barriers for holes were compared with 18 photoemission values from three groups, mostly of simple oxides on GaN. A change of insulator within one group's values was 0.63 eV off, against 1.03 eV for predicting no change, but among the metal oxides alone it was hardly better than predicting no change. Barriers for electrons failed the same check (1.6 eV off, no better than no change), and oxynitrides, the interface's own dipole and the other properties are unchecked.", "properties": {"barrier for holes": {"bar": "missed, with an error in a change of 0.63 eV, where 0.5 was allowed and predicting no change gives 1.03", "least_change_taken_as_resolved": "0.65 eV"}}, "failed": {"barrier for electrons": "an error in a change of 1.63 eV, against a bar of 0.50 and 1.60 for predicting no change"}}, "known_limit": "Against 12 measured cases on GaN and SiC, ten of this method's conduction edges were within about 0.8 eV, as often high as low. MgO's was about 3 eV too low, and that of an oxide of Al and Ti 1.5 eV too high. So a change in the barrier for electrons between insulators was no better than predicting none.", "caveats": ["By our own rule, a cell is partly crystallised if its cations' strongest Bragg peak is over half a perfect crystal's. Glassy ones have 0.15 to 0.4 of it, and some lie between.", "The hybrid's gaps of these glasses can miss those of real films by about 2 eV either way. Silica's is 9.9 eV against a measured 8.9 (Afanas'ev and Stesmans, 2000), and MgO's barriers on GaN are 2.3 eV for holes and 0.1 for electrons, against a measured 1.2 and 2.8 (Supardan and colleagues, 2019)."], "against_photoemission": "This very pair wasn't compared. In the check's Al₂O₃ on 4H-SiC, the insulator's conduction edge over the channel's valence edge is 0.82 eV below one group's measured value, and the barrier for holes is 0.71 eV above one group's measured value. This design may miss by another amount.", "quench_ps": 13.8, "partly_crystallised": false, "strongest_bragg_peak_of_the_cations": 0.163, "barriers_ev": {"electrons": 0.88, "holes": 2.914}, "r2scan_gap_at_one_k_point_ev": 2.647, "largest_force_left_ev_angstrom": 0.087, "structure_from_learned_potential": {"lattice_angstrom": [[9.228, 5.328, 0.0], [-9.228, 5.328, 0.0], [0.0, 0.0, 46.521]], "sites_fractional": [["Si", 0.0016, 0.5032, 0.5884], ["Si", 0.1678, 0.8361, 0.59], ["Si", 0.9987, 0.0015, 0.5889], ["Si", 0.1661, 0.3375, 0.5861], ["Si", 0.3323, 0.667, 0.5889], ["Si", 0.3346, 0.1726, 0.5884], ["Si", 0.501, 0.5036, 0.59], ["Si", 0.6666, 0.8346, 0.5885], ["Si", 0.4961, 0.9994, 0.5893], ["Si", 0.6672, 0.3374, 0.593], ["Si", 0.8332, 0.67, 0.5905], ["Si", 0.8283, 0.1645, 0.5902], ["C", 0.1678, 0.67, 0.5751], ["C", 0.3334, 0.0033, 0.576], ["C", 0.1653, 0.1685, 0.5747], ["C", 0.3351, 0.5025, 0.575], ["C", 0.4997, 0.8345, 0.5759], ["C", 0.5025, 0.338, 0.5764], ["C", 0.6669, 0.669, 0.5758], ["C", 0.832, 0.0004, 0.5757], ["C", 0.6637, 0.168, 0.577], ["C", 0.8333, 0.5028, 0.577], ["C", 0.0001, 0.8349, 0.5765], ["C", 0.9956, 0.3321, 0.5755], ["Si", 0.1667, 0.6674, 0.5349], ["Si", 0.3336, 0.0006, 0.5351], ["Si", 0.1664, 0.1667, 0.5345], ["Si", 0.3341, 0.5005, 0.5346], ["Si", 0.5, 0.8336, 0.535], ["Si", 0.501, 0.3344, 0.5356], ["Si", 0.6667, 0.6669, 0.5351], ["Si", 0.833, 1.0, 0.535], ["Si", 0.6659, 0.1673, 0.5358], ["Si", 0.8329, 0.5004, 0.5358], ["Si", 0.9998, 0.8331, 0.5354], ["Si", 0.9984, 0.3326, 0.5348], ["C", 0.1667, 0.5, 0.5215], ["C", 0.3333, 0.8333, 0.5215], ["C", 0.1667, 1.0, 0.5215], ["C", 0.3333, 0.3333, 0.5215], ["C", 0.5, 0.6667, 0.5215], ["C", 0.5, 0.1667, 0.5215], ["C", 0.6667, 0.5, 0.5215], ["C", 0.8333, 0.8333, 0.5215], ["C", 0.6667, 1.0, 0.5215], ["C", 0.8333, 0.3333, 0.5215], ["C", 0.0, 0.6667, 0.5215], ["C", 0.0, 0.1667, 0.5215], ["Si", 0.1667, 0.5, 0.4808], ["Si", 0.3333, 0.8333, 0.4808], ["Si", 0.1667, 1.0, 0.4808], ["Si", 0.3333, 0.3333, 0.4808], ["Si", 0.5, 0.6667, 0.4808], ["Si", 0.5, 0.1667, 0.4808], ["Si", 0.6667, 0.5, 0.4808], ["Si", 0.8333, 0.8333, 0.4808], ["Si", 0.6667, 1.0, 0.4808], ["Si", 0.8333, 0.3333, 0.4808], ["Si", 0.0, 0.6667, 0.4808], ["Si", 0.0, 0.1667, 0.4808], ["C", 0.1667, 0.6667, 0.4673], ["C", 0.3333, 0.0, 0.4673], ["C", 0.1667, 0.1667, 0.4673], ["C", 0.3333, 0.5, 0.4673], ["C", 0.5, 0.8333, 0.4673], ["C", 0.5, 0.3333, 0.4673], ["C", 0.6667, 0.6667, 0.4673], ["C", 0.8333, 0.0, 0.4673], ["C", 0.6667, 0.1667, 0.4673], ["C", 0.8333, 0.5, 0.4673], ["C", 0.0, 0.8333, 0.4673], ["C", 0.0, 0.3333, 0.4673], ["Si", 0.1667, 0.6667, 0.4267], ["Si", 0.3333, 0.0, 0.4267], ["Si", 0.1667, 0.1667, 0.4267], ["Si", 0.3333, 0.5, 0.4267], ["Si", 0.5, 0.8333, 0.4267], ["Si", 0.5, 0.3333, 0.4267], ["Si", 0.6667, 0.6667, 0.4267], ["Si", 0.8333, 0.0, 0.4267], ["Si", 0.6667, 0.1667, 0.4267], ["Si", 0.8333, 0.5, 0.4267], ["Si", 0.0, 0.8333, 0.4267], ["Si", 0.0, 0.3333, 0.4267], ["C", 1.0, 0.5, 0.4133], ["C", 0.1667, 0.8333, 0.4133], ["C", 0.0, 0.0, 0.4133], ["C", 0.1667, 0.3333, 0.4133], ["C", 0.3333, 0.6667, 0.4133], ["C", 0.3333, 0.1667, 0.4133], ["C", 0.5, 0.5, 0.4133], ["C", 0.6667, 0.8333, 0.4133], ["C", 0.5, 1.0, 0.4133], ["C", 0.6667, 0.3333, 0.4133], ["C", 0.8333, 0.6667, 0.4133], ["C", 0.8333, 0.1667, 0.4133], ["Si", 1.0, 0.5, 0.3726], ["Si", 0.1667, 0.8333, 0.3726], ["Si", 0.0, 0.0, 0.3726], ["Si", 0.1667, 0.3333, 0.3726], ["Si", 0.3333, 0.6667, 0.3726], ["Si", 0.3333, 0.1667, 0.3726], ["Si", 0.5, 0.5, 0.3726], ["Si", 0.6667, 0.8333, 0.3726], ["Si", 0.5, 1.0, 0.3726], ["Si", 0.6667, 0.3333, 0.3726], ["Si", 0.8333, 0.6667, 0.3726], ["Si", 0.8333, 0.1667, 0.3726], ["C", 0.1667, 0.6667, 0.359], ["C", 0.3333, 0.0, 0.359], ["C", 0.1667, 0.1667, 0.359], ["C", 0.3333, 0.5, 0.359], ["C", 0.5, 0.8333, 0.359], ["C", 0.5, 0.3333, 0.359], ["C", 0.6667, 0.6667, 0.359], ["C", 0.8333, 0.0, 0.359], ["C", 0.6667, 0.1667, 0.359], ["C", 0.8333, 0.5, 0.359], ["C", 0.0, 0.8333, 0.359], ["C", 0.0, 0.3333, 0.359], ["H", 0.1667, 0.6667, 0.336], ["H", 0.3333, 0.0, 0.336], ["H", 0.1667, 0.1667, 0.336], ["H", 0.3333, 0.5, 0.336], ["H", 0.5, 0.8333, 0.336], ["H", 0.5, 0.3333, 0.336], ["H", 0.6667, 0.6667, 0.336], ["H", 0.8333, 0.0, 0.336], ["H", 0.6667, 0.1667, 0.336], ["H", 0.8333, 0.5, 0.336], ["H", 0.0, 0.8333, 0.336], ["H", 0.0, 0.3333, 0.336], ["Si", 0.9992, 0.4979, 0.0018], ["Si", 0.1639, 0.8299, 0.9999], ["Si", 0.0006, 0.005, 0.9985], ["Si", 0.1673, 0.333, 0.9989], ["Si", 0.332, 0.6675, 0.0002], ["Si", 0.3412, 0.1665, 0.9974], ["Si", 0.5045, 0.5036, 0.9992], ["Si", 0.6711, 0.8323, 0.9996], ["Si", 0.4983, 0.9945, 0.0013], ["Si", 0.664, 0.3319, 0.0011], ["Si", 0.8378, 0.6662, 0.0005], ["Si", 0.8309, 0.1711, 0.0025], ["C", 0.1647, 0.6655, 0.0143], ["C", 0.3319, 0.9976, 0.013], ["C", 0.1718, 0.1674, 0.0117], ["C", 0.334, 0.4998, 0.0121], ["C", 0.5024, 0.831, 0.0136], ["C", 0.4995, 0.3342, 0.013], ["C", 0.6707, 0.6664, 0.014], ["C", 0.8345, 0.0034, 0.0132], ["C", 0.6625, 0.165, 0.0145], ["C", 0.8325, 0.4979, 0.0141], ["C", 0.0006, 0.8368, 0.0126], ["C", 0.0024, 0.3338, 0.0145], ["Si", 0.1664, 0.6666, 0.0545], ["Si", 0.3326, 0.9997, 0.0539], ["Si", 0.1681, 0.1668, 0.0532], ["Si", 0.3333, 0.4997, 0.0536], ["Si", 0.5006, 0.8328, 0.0542], ["Si", 0.4994, 0.3334, 0.0538], ["Si", 0.6673, 0.6664, 0.0542], ["Si", 0.8336, 0.0003, 0.054], ["Si", 0.6656, 0.1661, 0.0548], ["Si", 0.8328, 0.4998, 0.0546], ["Si", 0.0001, 0.8345, 0.0538], ["Si", 0.0011, 0.3336, 0.0547], ["C", 0.1667, 0.5, 0.0675], ["C", 0.3333, 0.8333, 0.0675], ["C", 0.1667, 1.0, 0.0675], ["C", 0.3333, 0.3333, 0.0675], ["C", 0.5, 0.6667, 0.0675], ["C", 0.5, 0.1667, 0.0675], ["C", 0.6667, 0.5, 0.0675], ["C", 0.8333, 0.8333, 0.0675], ["C", 0.6667, 1.0, 0.0675], ["C", 0.8333, 0.3333, 0.0675], ["C", 0.0, 0.6667, 0.0675], ["C", 0.0, 0.1667, 0.0675], ["Si", 0.1667, 0.5, 0.1082], ["Si", 0.3333, 0.8333, 0.1082], ["Si", 0.1667, 1.0, 0.1082], ["Si", 0.3333, 0.3333, 0.1082], ["Si", 0.5, 0.6667, 0.1082], ["Si", 0.5, 0.1667, 0.1082], ["Si", 0.6667, 0.5, 0.1082], ["Si", 0.8333, 0.8333, 0.1082], ["Si", 0.6667, 1.0, 0.1082], ["Si", 0.8333, 0.3333, 0.1082], ["Si", 0.0, 0.6667, 0.1082], ["Si", 0.0, 0.1667, 0.1082], ["C", 0.1667, 0.6667, 0.1218], ["C", 0.3333, 0.0, 0.1218], ["C", 0.1667, 0.1667, 0.1218], ["C", 0.3333, 0.5, 0.1218], ["C", 0.5, 0.8333, 0.1218], ["C", 0.5, 0.3333, 0.1218], ["C", 0.6667, 0.6667, 0.1218], ["C", 0.8333, 0.0, 0.1218], ["C", 0.6667, 0.1667, 0.1218], ["C", 0.8333, 0.5, 0.1218], ["C", 0.0, 0.8333, 0.1218], ["C", 0.0, 0.3333, 0.1218], ["Si", 0.1667, 0.6667, 0.1624], ["Si", 0.3333, 0.0, 0.1624], ["Si", 0.1667, 0.1667, 0.1624], ["Si", 0.3333, 0.5, 0.1624], ["Si", 0.5, 0.8333, 0.1624], ["Si", 0.5, 0.3333, 0.1624], ["Si", 0.6667, 0.6667, 0.1624], ["Si", 0.8333, 0.0, 0.1624], ["Si", 0.6667, 0.1667, 0.1624], ["Si", 0.8333, 0.5, 0.1624], ["Si", 0.0, 0.8333, 0.1624], ["Si", 0.0, 0.3333, 0.1624], ["C", 1.0, 0.5, 0.1758], ["C", 0.1667, 0.8333, 0.1758], ["C", 0.0, 0.0, 0.1758], ["C", 0.1667, 0.3333, 0.1758], ["C", 0.3333, 0.6667, 0.1758], ["C", 0.3333, 0.1667, 0.1758], ["C", 0.5, 0.5, 0.1758], ["C", 0.6667, 0.8333, 0.1758], ["C", 0.5, 1.0, 0.1758], ["C", 0.6667, 0.3333, 0.1758], ["C", 0.8333, 0.6667, 0.1758], ["C", 0.8333, 0.1667, 0.1758], ["Si", 1.0, 0.5, 0.2165], ["Si", 0.1667, 0.8333, 0.2165], ["Si", 0.0, 0.0, 0.2165], ["Si", 0.1667, 0.3333, 0.2165], ["Si", 0.3333, 0.6667, 0.2165], ["Si", 0.3333, 0.1667, 0.2165], ["Si", 0.5, 0.5, 0.2165], ["Si", 0.6667, 0.8333, 0.2165], ["Si", 0.5, 1.0, 0.2165], ["Si", 0.6667, 0.3333, 0.2165], ["Si", 0.8333, 0.6667, 0.2165], ["Si", 0.8333, 0.1667, 0.2165], ["C", 0.1667, 0.6667, 0.23], ["C", 0.3333, 0.0, 0.23], ["C", 0.1667, 0.1667, 0.23], ["C", 0.3333, 0.5, 0.23], ["C", 0.5, 0.8333, 0.23], ["C", 0.5, 0.3333, 0.23], ["C", 0.6667, 0.6667, 0.23], ["C", 0.8333, 0.0, 0.23], ["C", 0.6667, 0.1667, 0.23], ["C", 0.8333, 0.5, 0.23], ["C", 0.0, 0.8333, 0.23], ["C", 0.0, 0.3333, 0.23], ["H", 0.1667, 0.6667, 0.253], ["H", 0.3333, 0.0, 0.253], ["H", 0.1667, 0.1667, 0.253], ["H", 0.3333, 0.5, 0.253], ["H", 0.5, 0.8333, 0.253], ["H", 0.5, 0.3333, 0.253], ["H", 0.6667, 0.6667, 0.253], ["H", 0.8333, 0.0, 0.253], ["H", 0.6667, 0.1667, 0.253], ["H", 0.8333, 0.5, 0.253], ["H", 0.0, 0.8333, 0.253], ["H", 0.0, 0.3333, 0.253], ["O", 0.1807, 0.8441, 0.6245], ["Al", 0.1376, 0.3219, 0.6915], ["O", 0.4635, 0.8002, 0.9191], ["O", 0.1784, 0.71, 0.9192], ["O", 0.4228, 0.708, 0.7235], ["O", 0.8339, 0.7945, 0.8583], ["O", 0.7249, 0.2618, 0.7001], ["O", 0.6695, 0.3453, 0.6274], ["O", 0.6839, 0.6679, 0.6787], ["O", 0.3549, 0.1689, 0.8439], ["O", 0.1667, 0.1994, 0.6714], ["O", 0.6904, 0.6517, 0.9142], ["O", 0.3618, 0.6429, 0.8223], ["Al", 0.8781, 0.4723, 0.88], ["Ba", 0.5639, 0.8729, 0.767], ["Al", 0.6734, 0.4467, 0.8313], ["O", 0.8441, 0.5831, 0.814], ["O", 0.806, 0.1384, 0.625], ["Al", 0.0961, 0.5265, 0.7576], ["O", 0.1141, 0.4497, 0.6735], ["O", 0.6784, 0.1985, 0.922], ["Al", 0.1435, 0.9012, 0.7955], ["O", 0.026, 0.5924, 0.8588], ["O", 0.3206, 0.1841, 0.6231], ["Al", 0.6653, 0.6745, 0.6414], ["Al", 0.3506, 0.8111, 0.8295], ["Al", 0.0337, 0.7684, 0.7321], ["Ba", 0.8777, 0.1376, 0.8265], ["Ba", 0.6463, 0.3573, 0.7516], ["O", 0.3651, 0.9897, 0.9192], ["O", 0.563, 0.5517, 0.7375], ["Al", 0.4373, 0.126, 0.816], ["Al", 0.7845, 0.1618, 0.8959], ["O", 0.4202, 0.9526, 0.7194], ["Al", 0.6024, 0.0669, 0.7048], ["O", 0.8436, 0.2999, 0.8702], ["O", 0.9315, 0.3953, 0.7458], ["Al", 0.1635, 0.1799, 0.6351], ["O", 0.602, 0.5673, 0.8308], ["Al", 0.3083, 0.7643, 0.7103], ["O", 0.8197, 0.6794, 0.6257], ["Al", 0.0249, 0.9278, 0.8571], ["O", 0.8388, 0.1978, 0.9671], ["Al", 0.4466, 0.5661, 0.8456], ["O", 0.9973, 0.0288, 0.9632], ["O", 0.7243, 0.4919, 0.8685], ["Ba", 0.8832, 0.5033, 0.6674], ["Al", 0.0206, 0.6071, 0.8224], ["O", 0.1537, 0.8086, 0.9647], ["Al", 0.3949, 0.5422, 0.7332], ["O", 0.8616, 0.6361, 0.7196], ["Al", 0.9755, 0.1754, 0.9505], ["Ba", 0.9118, 0.9695, 0.6829], ["O", 0.9806, 0.4905, 0.9662], ["Al", 0.8529, 0.2425, 0.7244], ["O", 0.7936, 0.8454, 0.733], ["O", 0.3236, 0.6525, 0.6238], ["O", 0.5442, 0.6918, 0.8726], ["O", 0.6475, 0.9833, 0.6775], ["Al", 0.3475, 0.8264, 0.9427], ["O", 0.2137, 0.3296, 0.8137], ["O", 0.366, 0.8265, 0.8672], ["O", 0.412, 0.2082, 0.7231], ["Al", 0.3205, 0.0395, 0.7074], ["Al", 0.1726, 0.5053, 0.6393], ["O", 0.2874, 0.3952, 0.7132], ["Al", 0.2475, 0.2495, 0.8448], ["O", 0.8457, 0.6627, 0.9645], ["O", 0.3704, 0.1658, 0.9622], ["O", 0.1692, 0.3431, 0.6222], ["O", 0.3229, 0.678, 0.9658], ["O", 0.0181, 0.8393, 0.7661], ["Al", 0.6923, 0.6719, 0.9498], ["O", 0.2996, 0.0629, 0.7889], ["O", 0.9415, 0.1888, 0.9154], ["Al", 0.5095, 0.1316, 0.9428], ["O", 0.1473, 0.3211, 0.9634], ["Al", 0.8139, 0.344, 0.9446], ["O", 0.2565, 0.7569, 0.6751], ["O", 0.1249, 0.8961, 0.8824], ["O", 0.5141, 0.5244, 0.6254], ["O", 0.0213, 0.503, 0.6231], ["Al", 0.6535, 0.9936, 0.641], ["Al", 0.5331, 0.8458, 0.885], ["Ba", 0.198, 0.2003, 0.7559], ["O", 0.9824, 0.206, 0.711], ["O", 0.3331, 0.4111, 0.8658], ["Al", 0.8122, 0.7361, 0.8205], ["O", 0.1332, 0.9288, 0.7128], ["Al", 0.2291, 0.4895, 0.8019], ["O", 0.665, 0.8353, 0.6259], ["Ba", 0.1871, 0.1007, 0.9175], ["O", 0.6984, 0.0895, 0.7382], ["O", 0.4779, 0.9784, 0.8156], ["Ba", 0.4776, 0.3267, 0.6694], ["Al", 0.8784, 0.8976, 0.767], ["O", 0.1513, 0.6891, 0.737], ["O", 0.0094, 0.0219, 0.624], ["O", 0.3748, 0.0535, 0.6713], ["Al", 0.6957, 0.6485, 0.8776], ["O", 0.0692, 0.5046, 0.7978], ["O", 0.6014, 0.2925, 0.8101], ["Al", 0.715, 0.6726, 0.7169], ["O", 0.0125, 0.88, 0.8207], ["O", 0.0772, 0.1125, 0.8591], ["Al", 0.2506, 0.8469, 0.8923], ["O", 0.488, 0.9857, 0.9658], ["Ba", 0.349, 0.5292, 0.9219], ["Al", 0.0228, 0.6438, 0.9426], ["O", 0.5254, 0.523, 0.9642], ["O", 0.1842, 0.7734, 0.8124], ["O", 0.9487, 0.0753, 0.777], ["O", 0.4889, 0.9751, 0.6257], ["O", 0.2603, 0.5102, 0.7639], ["O", 0.6608, 0.3157, 0.9657], ["O", 0.7481, 0.802, 0.7939], ["Al", 0.318, 0.8982, 0.65], ["O", 0.6873, 0.8209, 0.9653], ["O", 0.8912, 0.4961, 0.9188], ["O", 0.6913, 0.0008, 0.8772]]}, "structure_after_r2scan": {"lattice_angstrom": [[9.228, 5.328, 0.0], [-9.228, 5.328, 0.0], [0.0, 0.0, 46.521]], "sites_fractional": [["Si", 0.0014, 0.5027, 0.5883], ["Si", 0.1676, 0.8356, 0.5899], ["Si", 0.9983, 0.001, 0.5888], ["Si", 0.1658, 0.3373, 0.5861], ["Si", 0.3318, 0.6661, 0.5887], ["Si", 0.3344, 0.172, 0.5882], ["Si", 0.5002, 0.5026, 0.5898], ["Si", 0.6664, 0.8339, 0.5883], ["Si", 0.4961, 0.9986, 0.5891], ["Si", 0.6666, 0.336, 0.5925], ["Si", 0.8329, 0.6693, 0.5903], ["Si", 0.8278, 0.1636, 0.59], ["C", 0.1675, 0.6697, 0.5751], ["C", 0.3334, 0.003, 0.576], ["C", 0.1651, 0.1683, 0.5747], ["C", 0.3347, 0.5018, 0.5749], ["C", 0.4996, 0.8338, 0.5759], ["C", 0.5021, 0.3372, 0.5763], ["C", 0.6665, 0.6684, 0.5757], ["C", 0.8319, 0.9999, 0.5756], ["C", 0.6634, 0.1673, 0.5768], ["C", 0.8332, 0.5023, 0.577], ["C", 0.9999, 0.8345, 0.5765], ["C", 0.9953, 0.3316, 0.5755], ["Si", 0.1667, 0.6674, 0.5349], ["Si", 0.3337, 0.0006, 0.5352], ["Si", 0.1663, 0.1667, 0.5345], ["Si", 0.3341, 0.5003, 0.5346], ["Si", 0.4999, 0.8332, 0.535], ["Si", 0.5009, 0.3342, 0.5355], ["Si", 0.6667, 0.6668, 0.5351], ["Si", 0.833, 0.9998, 0.535], ["Si", 0.6658, 0.1671, 0.5357], ["Si", 0.833, 0.5003, 0.5358], ["Si", 0.9998, 0.833, 0.5355], ["Si", 0.9982, 0.3323, 0.5349], ["C", 0.1667, 0.5, 0.5215], ["C", 0.3333, 0.8333, 0.5215], ["C", 0.1667, 1.0, 0.5215], ["C", 0.3333, 0.3333, 0.5215], ["C", 0.5, 0.6667, 0.5215], ["C", 0.5, 0.1667, 0.5215], ["C", 0.6667, 0.5, 0.5215], ["C", 0.8333, 0.8333, 0.5215], ["C", 0.6667, 1.0, 0.5215], ["C", 0.8333, 0.3333, 0.5215], ["C", 0.0, 0.6667, 0.5215], ["C", 0.0, 0.1667, 0.5215], ["Si", 0.1667, 0.5, 0.4808], ["Si", 0.3333, 0.8333, 0.4808], ["Si", 0.1667, 1.0, 0.4808], ["Si", 0.3333, 0.3333, 0.4808], ["Si", 0.5, 0.6667, 0.4808], ["Si", 0.5, 0.1667, 0.4808], ["Si", 0.6667, 0.5, 0.4808], ["Si", 0.8333, 0.8333, 0.4808], ["Si", 0.6667, 1.0, 0.4808], ["Si", 0.8333, 0.3333, 0.4808], ["Si", 0.0, 0.6667, 0.4808], ["Si", 0.0, 0.1667, 0.4808], ["C", 0.1667, 0.6667, 0.4673], ["C", 0.3333, 0.0, 0.4673], ["C", 0.1667, 0.1667, 0.4673], ["C", 0.3333, 0.5, 0.4673], ["C", 0.5, 0.8333, 0.4673], ["C", 0.5, 0.3333, 0.4673], ["C", 0.6667, 0.6667, 0.4673], ["C", 0.8333, 0.0, 0.4673], ["C", 0.6667, 0.1667, 0.4673], ["C", 0.8333, 0.5, 0.4673], ["C", 0.0, 0.8333, 0.4673], ["C", 0.0, 0.3333, 0.4673], ["Si", 0.1667, 0.6667, 0.4267], ["Si", 0.3333, 0.0, 0.4267], ["Si", 0.1667, 0.1667, 0.4267], ["Si", 0.3333, 0.5, 0.4267], ["Si", 0.5, 0.8333, 0.4267], ["Si", 0.5, 0.3333, 0.4267], ["Si", 0.6667, 0.6667, 0.4267], ["Si", 0.8333, 0.0, 0.4267], ["Si", 0.6667, 0.1667, 0.4267], ["Si", 0.8333, 0.5, 0.4267], ["Si", 0.0, 0.8333, 0.4267], ["Si", 0.0, 0.3333, 0.4267], ["C", 1.0, 0.5, 0.4133], ["C", 0.1667, 0.8333, 0.4133], ["C", 0.0, 0.0, 0.4133], ["C", 0.1667, 0.3333, 0.4133], ["C", 0.3333, 0.6667, 0.4133], ["C", 0.3333, 0.1667, 0.4133], ["C", 0.5, 0.5, 0.4133], ["C", 0.6667, 0.8333, 0.4133], ["C", 0.5, 1.0, 0.4133], ["C", 0.6667, 0.3333, 0.4133], ["C", 0.8333, 0.6667, 0.4133], ["C", 0.8333, 0.1667, 0.4133], ["Si", 1.0, 0.5, 0.3726], ["Si", 0.1667, 0.8333, 0.3726], ["Si", 0.0, 0.0, 0.3726], ["Si", 0.1667, 0.3333, 0.3726], ["Si", 0.3333, 0.6667, 0.3726], ["Si", 0.3333, 0.1667, 0.3726], ["Si", 0.5, 0.5, 0.3726], ["Si", 0.6667, 0.8333, 0.3726], ["Si", 0.5, 1.0, 0.3726], ["Si", 0.6667, 0.3333, 0.3726], ["Si", 0.8333, 0.6667, 0.3726], ["Si", 0.8333, 0.1667, 0.3726], ["C", 0.1667, 0.6667, 0.359], ["C", 0.3333, 0.0, 0.359], ["C", 0.1667, 0.1667, 0.359], ["C", 0.3333, 0.5, 0.359], ["C", 0.5, 0.8333, 0.359], ["C", 0.5, 0.3333, 0.359], ["C", 0.6667, 0.6667, 0.359], ["C", 0.8333, 0.0, 0.359], ["C", 0.6667, 0.1667, 0.359], ["C", 0.8333, 0.5, 0.359], ["C", 0.0, 0.8333, 0.359], ["C", 0.0, 0.3333, 0.359], ["H", 0.1667, 0.6667, 0.336], ["H", 0.3333, 0.0, 0.336], ["H", 0.1667, 0.1667, 0.336], ["H", 0.3333, 0.5, 0.336], ["H", 0.5, 0.8333, 0.336], ["H", 0.5, 0.3333, 0.336], ["H", 0.6667, 0.6667, 0.336], ["H", 0.8333, 0.0, 0.336], ["H", 0.6667, 0.1667, 0.336], ["H", 0.8333, 0.5, 0.336], ["H", 0.0, 0.8333, 0.336], ["H", 0.0, 0.3333, 0.336], ["Si", 0.9994, 0.4976, 0.002], ["Si", 0.1627, 0.8288, 0.9995], ["Si", 0.0, 0.0037, 0.9985], ["Si", 0.167, 0.3322, 0.9989], ["Si", 0.3325, 0.6675, 0.0], ["Si", 0.3409, 0.1657, 0.9975], ["Si", 0.5032, 0.5022, 0.9994], ["Si", 0.6701, 0.8312, 0.9994], ["Si", 0.4987, 0.9942, 0.0014], ["Si", 0.6641, 0.3316, 0.0011], ["Si", 0.8361, 0.6653, 0.0003], ["Si", 0.8309, 0.1705, 0.0023], ["C", 0.1652, 0.6652, 0.0141], ["C", 0.3315, 0.9964, 0.0128], ["C", 0.1717, 0.1667, 0.0116], ["C", 0.3333, 0.4994, 0.012], ["C", 0.5023, 0.8308, 0.0136], ["C", 0.4995, 0.3336, 0.013], ["C", 0.6694, 0.6655, 0.014], ["C", 0.8337, 0.0025, 0.013], ["C", 0.6628, 0.1646, 0.0144], ["C", 0.8325, 0.4977, 0.014], ["C", 1.0, 0.8359, 0.0125], ["C", 0.0022, 0.3332, 0.0144], ["Si", 0.1664, 0.6664, 0.0543], ["Si", 0.3322, 0.9992, 0.0537], ["Si", 0.1682, 0.1666, 0.0532], ["Si", 0.3331, 0.4995, 0.0535], ["Si", 0.5006, 0.8326, 0.0541], ["Si", 0.4995, 0.3333, 0.0538], ["Si", 0.6672, 0.6663, 0.0541], ["Si", 0.8333, 0.0001, 0.0539], ["Si", 0.6657, 0.1659, 0.0547], ["Si", 0.8326, 0.4997, 0.0544], ["Si", 1.0, 0.8343, 0.0537], ["Si", 0.0011, 0.3335, 0.0546], ["C", 0.1667, 0.5, 0.0675], ["C", 0.3333, 0.8333, 0.0675], ["C", 0.1667, 1.0, 0.0675], ["C", 0.3333, 0.3333, 0.0675], ["C", 0.5, 0.6667, 0.0675], ["C", 0.5, 0.1667, 0.0675], ["C", 0.6667, 0.5, 0.0675], ["C", 0.8333, 0.8333, 0.0675], ["C", 0.6667, 1.0, 0.0675], ["C", 0.8333, 0.3333, 0.0675], ["C", 0.0, 0.6667, 0.0675], ["C", 0.0, 0.1667, 0.0675], ["Si", 0.1667, 0.5, 0.1082], ["Si", 0.3333, 0.8333, 0.1082], ["Si", 0.1667, 1.0, 0.1082], ["Si", 0.3333, 0.3333, 0.1082], ["Si", 0.5, 0.6667, 0.1082], ["Si", 0.5, 0.1667, 0.1082], ["Si", 0.6667, 0.5, 0.1082], ["Si", 0.8333, 0.8333, 0.1082], ["Si", 0.6667, 1.0, 0.1082], ["Si", 0.8333, 0.3333, 0.1082], ["Si", 0.0, 0.6667, 0.1082], ["Si", 0.0, 0.1667, 0.1082], ["C", 0.1667, 0.6667, 0.1218], ["C", 0.3333, 0.0, 0.1218], ["C", 0.1667, 0.1667, 0.1218], ["C", 0.3333, 0.5, 0.1218], ["C", 0.5, 0.8333, 0.1218], ["C", 0.5, 0.3333, 0.1218], ["C", 0.6667, 0.6667, 0.1218], ["C", 0.8333, 0.0, 0.1218], ["C", 0.6667, 0.1667, 0.1218], ["C", 0.8333, 0.5, 0.1218], ["C", 0.0, 0.8333, 0.1218], ["C", 0.0, 0.3333, 0.1218], ["Si", 0.1667, 0.6667, 0.1624], ["Si", 0.3333, 0.0, 0.1624], ["Si", 0.1667, 0.1667, 0.1624], ["Si", 0.3333, 0.5, 0.1624], ["Si", 0.5, 0.8333, 0.1624], ["Si", 0.5, 0.3333, 0.1624], ["Si", 0.6667, 0.6667, 0.1624], ["Si", 0.8333, 0.0, 0.1624], ["Si", 0.6667, 0.1667, 0.1624], ["Si", 0.8333, 0.5, 0.1624], ["Si", 0.0, 0.8333, 0.1624], ["Si", 0.0, 0.3333, 0.1624], ["C", 1.0, 0.5, 0.1758], ["C", 0.1667, 0.8333, 0.1758], ["C", 0.0, 0.0, 0.1758], ["C", 0.1667, 0.3333, 0.1758], ["C", 0.3333, 0.6667, 0.1758], ["C", 0.3333, 0.1667, 0.1758], ["C", 0.5, 0.5, 0.1758], ["C", 0.6667, 0.8333, 0.1758], ["C", 0.5, 1.0, 0.1758], ["C", 0.6667, 0.3333, 0.1758], ["C", 0.8333, 0.6667, 0.1758], ["C", 0.8333, 0.1667, 0.1758], ["Si", 1.0, 0.5, 0.2165], ["Si", 0.1667, 0.8333, 0.2165], ["Si", 0.0, 0.0, 0.2165], ["Si", 0.1667, 0.3333, 0.2165], ["Si", 0.3333, 0.6667, 0.2165], ["Si", 0.3333, 0.1667, 0.2165], ["Si", 0.5, 0.5, 0.2165], ["Si", 0.6667, 0.8333, 0.2165], ["Si", 0.5, 1.0, 0.2165], ["Si", 0.6667, 0.3333, 0.2165], ["Si", 0.8333, 0.6667, 0.2165], ["Si", 0.8333, 0.1667, 0.2165], ["C", 0.1667, 0.6667, 0.23], ["C", 0.3333, 0.0, 0.23], ["C", 0.1667, 0.1667, 0.23], ["C", 0.3333, 0.5, 0.23], ["C", 0.5, 0.8333, 0.23], ["C", 0.5, 0.3333, 0.23], ["C", 0.6667, 0.6667, 0.23], ["C", 0.8333, 0.0, 0.23], ["C", 0.6667, 0.1667, 0.23], ["C", 0.8333, 0.5, 0.23], ["C", 0.0, 0.8333, 0.23], ["C", 0.0, 0.3333, 0.23], ["H", 0.1667, 0.6667, 0.253], ["H", 0.3333, 0.0, 0.253], ["H", 0.1667, 0.1667, 0.253], ["H", 0.3333, 0.5, 0.253], ["H", 0.5, 0.8333, 0.253], ["H", 0.5, 0.3333, 0.253], ["H", 0.6667, 0.6667, 0.253], ["H", 0.8333, 0.0, 0.253], ["H", 0.6667, 0.1667, 0.253], ["H", 0.8333, 0.5, 0.253], ["H", 0.0, 0.8333, 0.253], ["H", 0.0, 0.3333, 0.253], ["O", 0.1804, 0.8445, 0.6245], ["Al", 0.1366, 0.3187, 0.6914], ["O", 0.4745, 0.8018, 0.9187], ["O", 0.1905, 0.7108, 0.9188], ["O", 0.4254, 0.706, 0.723], ["O", 0.8376, 0.79, 0.8589], ["O", 0.7254, 0.2577, 0.7006], ["O", 0.668, 0.3425, 0.6271], ["O", 0.6843, 0.6652, 0.6785], ["O", 0.3547, 0.1629, 0.8436], ["O", 0.1675, 0.1979, 0.6711], ["O", 0.6753, 0.6404, 0.9141], ["O", 0.3655, 0.6417, 0.822], ["Al", 0.8827, 0.4697, 0.8799], ["Ba", 0.567, 0.867, 0.7671], ["Al", 0.6773, 0.4435, 0.8316], ["O", 0.8477, 0.5802, 0.8143], ["O", 0.8041, 0.1372, 0.6248], ["Al", 0.099, 0.524, 0.7574], ["O", 0.1126, 0.4461, 0.6735], ["O", 0.6821, 0.2, 0.9217], ["Al", 0.1455, 0.8988, 0.7955], ["O", 0.0309, 0.5858, 0.8586], ["O", 0.3202, 0.1842, 0.6229], ["Al", 0.6643, 0.6723, 0.641], ["Al", 0.3536, 0.8093, 0.8294], ["Al", 0.035, 0.765, 0.7319], ["Ba", 0.8751, 0.129, 0.827], ["Ba", 0.6474, 0.3544, 0.7511], ["O", 0.3722, 0.9913, 0.919], ["O", 0.5639, 0.5483, 0.7371], ["Al", 0.4396, 0.1227, 0.8158], ["Al", 0.7872, 0.1603, 0.8959], ["O", 0.421, 0.9497, 0.7192], ["Al", 0.6041, 0.0628, 0.7051], ["O", 0.8451, 0.2969, 0.8701], ["O", 0.9342, 0.3916, 0.7459], ["Al", 0.1634, 0.18, 0.6348], ["O", 0.6065, 0.5648, 0.8311], ["Al", 0.3106, 0.7621, 0.7099], ["O", 0.8184, 0.6769, 0.6256], ["Al", 0.0283, 0.9252, 0.8573], ["O", 0.8401, 0.1981, 0.9668], ["Al", 0.4493, 0.5631, 0.8452], ["O", 0.9971, 0.0277, 0.9632], ["O", 0.7288, 0.49, 0.8689], ["Ba", 0.877, 0.4939, 0.6664], ["Al", 0.0241, 0.604, 0.8223], ["O", 0.1506, 0.8067, 0.9642], ["Al", 0.3967, 0.54, 0.7326], ["O", 0.8627, 0.6337, 0.7193], ["Al", 0.9759, 0.1741, 0.9505], ["Ba", 0.9143, 0.9653, 0.6822], ["O", 0.983, 0.4905, 0.9662], ["Al", 0.8543, 0.238, 0.7246], ["O", 0.795, 0.8421, 0.7332], ["O", 0.3228, 0.6515, 0.6236], ["O", 0.5487, 0.6934, 0.8711], ["O", 0.649, 0.981, 0.6774], ["Al", 0.3615, 0.8296, 0.9423], ["O", 0.2219, 0.3303, 0.8135], ["O", 0.372, 0.8279, 0.867], ["O", 0.4134, 0.2049, 0.723], ["Al", 0.3213, 0.0366, 0.7072], ["Al", 0.1727, 0.5056, 0.6394], ["O", 0.2859, 0.393, 0.7131], ["Al", 0.251, 0.2471, 0.845], ["O", 0.8387, 0.6602, 0.9645], ["O", 0.371, 0.1646, 0.9622], ["O", 0.1691, 0.3431, 0.6223], ["O", 0.3267, 0.6798, 0.9655], ["O", 0.0195, 0.834, 0.7662], ["Al", 0.6863, 0.6675, 0.95], ["O", 0.3017, 0.0593, 0.7886], ["O", 0.9435, 0.1836, 0.915], ["Al", 0.5142, 0.1348, 0.9432], ["O", 0.1473, 0.32, 0.9632], ["Al", 0.8165, 0.3454, 0.9448], ["O", 0.2607, 0.7554, 0.6747], ["O", 0.1279, 0.8931, 0.8827], ["O", 0.5133, 0.5228, 0.6252], ["O", 0.0215, 0.5023, 0.623], ["Al", 0.6533, 0.9918, 0.6408], ["Al", 0.5392, 0.8454, 0.8844], ["Ba", 0.2003, 0.1976, 0.7556], ["O", 0.9821, 0.2002, 0.7108], ["O", 0.339, 0.4089, 0.8658], ["Al", 0.8142, 0.7321, 0.821], ["O", 0.1337, 0.9264, 0.7129], ["Al", 0.2327, 0.4878, 0.8016], ["O", 0.6653, 0.8341, 0.6258], ["Ba", 0.1868, 0.0962, 0.9185], ["O", 0.7, 0.0844, 0.7384], ["O", 0.4808, 0.9756, 0.8152], ["Ba", 0.4772, 0.3238, 0.6686], ["Al", 0.8806, 0.8929, 0.7672], ["O", 0.153, 0.6859, 0.7365], ["O", 0.0092, 0.0222, 0.6239], ["O", 0.3728, 0.0505, 0.6711], ["Al", 0.6953, 0.644, 0.8779], ["O", 0.0733, 0.5035, 0.7974], ["O", 0.6033, 0.2904, 0.8101], ["Al", 0.7164, 0.6706, 0.7167], ["O", 0.0151, 0.8776, 0.8209], ["O", 0.0799, 0.1097, 0.8589], ["Al", 0.2586, 0.8498, 0.8924], ["O", 0.4929, 0.9872, 0.9657], ["Ba", 0.3489, 0.5272, 0.9217], ["Al", 0.0358, 0.6429, 0.9421], ["O", 0.5209, 0.5188, 0.9644], ["O", 0.1869, 0.7713, 0.8125], ["O", 0.9512, 0.0707, 0.7773], ["O", 0.4888, 0.9737, 0.6256], ["O", 0.2639, 0.5092, 0.7637], ["O", 0.6615, 0.3148, 0.9655], ["O", 0.7508, 0.7966, 0.794], ["Al", 0.3183, 0.8964, 0.6496], ["O", 0.6833, 0.8179, 0.9651], ["O", 0.9005, 0.4965, 0.9185], ["O", 0.6964, 0.001, 0.8764]]}, "definitions": "The barrier for holes is the channel's valence edge less the insulator's, and that for electrons is the insulator's conduction edge less the channel's. By our own rule, the glass's valence edge passes over one filled level for every 20 anions, which in oxides usually puts it 0.2 to 0.7 eV under the highest, and with nitrogen can put it further. Its conduction edge passes over up to as many empty levels that are spread over fewer than ten atoms.", "run_times": ["r²SCAN and HSE06 on the channel's crystal (8 atoms): 8 s on 16 vCPUs (Intel Xeon).", "melt, quench and vibrations of the glass with PET-MAD, 6 runs (120 atoms): 1,482 to 2,731 s each on 4 vCPUs (AMD EPYC, Intel Xeon).", "r²SCAN relaxation of the glass in the DFT code, 6 runs (120 atoms): 84 to 347 s each on 16 vCPUs (AMD EPYC, Intel Xeon).", "levels of the glass in the DFT code, once with HSE06 and twice with dielectric-dependent PBE0, 6 runs (120 atoms): 211 to 323 s each on 16 vCPUs (AMD EPYC).", "melt and quench of the insulator on the channel with PET-MAD, 10 runs (288 atoms): 716 to 3,386 s each on 16 vCPUs (AMD EPYC, Intel Xeon).", "r²SCAN relaxation of the stack in the DFT code, 10 runs (384 atoms): 146 to 328 s each on 16 vCPUs (AMD EPYC, Intel Xeon)."]}